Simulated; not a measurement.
{"formula": "MgTi2O5", "space_group": "Cmcm", "property": "point defect", "of": {"defect": "interstitial H"}, "method": {"name": "DD-RSH-CAM supercell at one k-point, with the atoms held where r²SCAN left them after a search in PBEsol, and corrected for its size", "program": "Our DFT code for the hybrid's energies, with VASP 6.6.1 for the search and the defect's orbitals, our DFT code for the band gap and the permittivities, and pydefect 0.10.1 for the correction", "known_error": "This sort of defect wasn't checked systematically, but donors' levels deeper than 0.1 eV were 0.4 eV from measured ones on average, and anion vacancies' 0.2 eV. Those checks against measurement, and any on this hybrid's levels in the notes, took its energies from VASP, and weren't repeated with our DFT code's, which are used here."}, "notes": ["Charges from +1 to −1 were calculated, in a supercell of 80 atoms whose images lie 9.7 Å apart. There, at one mean-value k-point, away from Γ, VASP relaxed eleven defect structures with PBEsol, and then, with r²SCAN, the best at each charge that the defect held. A relaxation stops, often at its first step in the second functional, once it is predicted to gain under 4 meV more in the first or 8 meV in the second, and that gain is counted. One that runs out of steps may have up to 50 meV left. The size correction (after Kumagai and Oba) uses a static permittivity of 19 to 27 by axis.", "Only its likeliest places were calculated, so a lower one may have been missed. Only the nearest neighbours are listed, so longer bonds may be left out.", "The remaining notes are on the crystal's structure and ground state.", "In a wide-gap oxide of Ti, V, Nb, Ta, Mo or W, the gap in r²SCAN is typically 0 to 15% below the measured edge of absorption, by our tests."], "caution": "Some of these results are doubtful; see the notes after them.", "structure": {"cell": {"a": 3.729, "b": 9.725, "c": 10.015}, "sites": [["Mg", "4c", 0, 0.196, 0.25], ["Ti", "8f", 0, 0.1328, 0.5672], ["O", "4c", 0, 0.7832, 0.25], ["O", "8f", 0, 0.0465, 0.113], ["O", "8f", 0, 0.3137, 0.0623]], "relaxed_in": "r²SCAN", "starting_structure": "a calculated one from the Materials Project"}, "values": {"host_band_gap_eV": 5.93, "stable_charges": [1, 0], "further_charges_may_be_stable": true, "transition_levels": [{"charges": "+1/0", "above_valence_band_eV": 4.48, "below_conduction_band_eV": 1.45}]}, "ground_state": {"method": "r²SCAN", "program": "our DFT code", "energy_above_hull_meV_per_atom": 0, "magnetic_order": "none"}, "notes_on_the_results": {"notes": ["VASP then ran DD-RSH-CAM on four of the defect's structures and on the perfect cell, with the atoms held. Those are the states that were stable in r²SCAN or might become so, and the hybrid hasn't tested any other charge. The valence-band top is the perfect cell's highest level, moved by r²SCAN's step from its k-point to the true top, and the gap of 5.9 eV is DD-RSH-CAM's by our DFT code. DD-RSH-CAM's share of exact exchange falls from 100% at short range to 21% at long range, which is the inverse of the crystal's electronic permittivity, and is half way between at 0.3 Å. Where a band edge is made of d levels whose shell isn't full, DD-RSH-CAM's gap can be far too wide: by 1 to 3 eV in the monoxides from MnO to NiO (Liu et al., 2020, J. Phys.: Condens. Matter 32, 015502). In our tests it is 0.7 eV too wide in TiO₂, whose shell is empty, and in LiCoO₂, whose cobalt has no moment, it is 6.5 eV where HSE06 gives 4.2. Our DFT code then ran each of VASP's DD-RSH-CAM supercells again, with its own PAW files, starting from VASP's spins, and sought no other spin. The hybrid's energies and forces, the potentials for its size corrections and the perfect cell's levels are all our DFT code's. VASP's runs give only the shapes and heights of the defect's orbitals, which decide whether a state counts, and the atoms' shares of the spin.", "As the Fermi level rises through the gap, the defect's charge goes from +1 to 0. (+1/0) lies 4.48 eV above the valence-band top and 1.45 eV below the conduction-band bottom. No negative state was found to be stable in the gap (but no starting structure put a second electron into the first one's distortion).", "Counting from the valence-band top, the study from r²SCAN's energies, in HSE06's gap of 4.5 eV, has (+1/0) at 3.85 eV. That puts (+1/0) 0.63 eV below HSE06's conduction-band bottom. That study's energy at a charge of 0 isn't plain r²SCAN's, whose self-interaction tends to spread a carrier. The trapped electron's energy is taken from its orbital, as calculated in the same structure without that carrier.", "At a charge of +1, it has 1 O at 1.00 Å. At a charge of 0, with one unpaired electron and 96% of the atoms' spin on one Ti, it has 1 O at 0.98 Å.", "At a charge of 0, DD-RSH-CAM leaves a force of 1.0 eV/Å, net of any in the perfect cell, on an atom, so that state might gain up to some tenths of an eV by relaxing. With self-interaction taken out, the study in r²SCAN traps an electron 0.63 eV from the conduction-band bottom, at a charge of 0. Methods can differ by half an eV or more on such a carrier, even on one structure."]}, "run_times": {"this_property": ["Our DFT code, r²SCAN DFPT permittivity and Born charges with their ground state (16 atoms, 48 k-points, further k-points of its own for the field's response): 10 s on 16 vCPUs (AMD EPYC).", "Our DFT code, RPA@r²SCAN dielectric matrix at one q-point with its ground state (16 atoms, 5 k-points, 757 empty bands, 150 eV screening cutoff): 12 s on 16 vCPUs (AMD EPYC).", "Our DFT code, DD-RSH-CAM single point (16 atoms, 30 k-points): 30 s on 16 vCPUs (AMD EPYC).", "Our DFT code, DD-RSH-CAM's screened stand-in single point with band energies (16 atoms, 30 k-points, bands at 3 k-points): 44 s on 16 vCPUs (AMD EPYC).", "Our DFT code, r²SCAN single point (16 atoms, 48 k-points): 5 s on 4 vCPUs (AMD EPYC).", "Our DFT code, HSE06 single point with band energies (16 atoms, 30 k-points, bands at 3 k-points): 40 s on 16 vCPUs (AMD EPYC).", "Our DFT code, r²SCAN single point with band energies (16 atoms, 108 k-points, bands at 4 k-points): 7 s on 4 vCPUs (AMD EPYC).", "Our DFT code, r²SCAN DFPT Γ-point phonons, permittivity and Born charges with their ground state (16 atoms, 48 k-points, further k-points of its own for the field's response): 28 s on 16 vCPUs (AMD EPYC).", "pydefect, finite-size charge corrections, 22 runs: 1 to 4 s each on 4 vCPUs, summing to 58 s.", "Our DFT code, DD-RSH-CAM single point of a supercell, 5 runs (1 k-point): from 3.9 min (80 atoms) to 18 min (81 atoms, spin-polarised) on 4 vCPUs (Intel Xeon), summing to 50 min.", "Its runs, timed or not, include those on the perfect crystal, and the semilocal search for the defect's structures."]}}